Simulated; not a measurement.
{"fragment": "SiH3", "formula": "SiH3", "face": "Pt(111)", "about": "Part of a network of reactions for the thermal atomic layer deposition of Pt on itself. The slab was cut from the crystal at rev-vdW-DF2's lattice (a = 3.954 Å), and is 6.8 Å thick, with its lowest 50% of atoms held. In rev-vdW-DF2's tests of this slab with Cl, CO and an adatom, a finer k-mesh than the energies' moved an energy of adsorption by up to 0.02 eV (1.5%), a wider cell (where the site was the same) by 0.03 eV (1.7%), and more held layers by 0.04 eV (2.7%), where the percentages are of those energies' mean size.", "method": "Plane-wave PAW DFT. rev-vdW-DF2 made the structures and vibrations, from starts that learned potentials proposed, and r²SCAN+rVV10, optB88-vdW and RPBE are single points on those structures. optB88-vdW is close kin to rev-vdW-DF2, so their agreement shows little, and RPBE has no dispersion, so it binds large fragments too weakly. A star marks what is adsorbed. Each fragment is alone in its cell on a clean face, where a film that grows is crowded and rough. Energies are electronic, with no zero-point energy unless they say so. The slab is Pt76, with its lowest 38 atoms held, in a cell of 1.29 nm² by 22.5 Å, with a dipole correction. Its k-mesh is 2×2 shifted for structures and 3×3 shifted for energies, which are extrapolated from a Gaussian smearing of 0.2 eV. Each energy had a search for lower electronic states. rev-vdW-DF2's also tested for a magnet, and the other methods have spin only where it found one. Free molecules and solids were relaxed in rev-vdW-DF2 too, in cells and meshes of their own, and each method has one cutoff for them and the slab. Atoms count as bonded within 1.22 times the sum of their covalent radii plus 0.1 Å, and hollows of different stacking aren't told apart. Wavenumbers are with the slab held still, so by the reduced mass the stretch of a bond to one of its atoms is too low, by up to about half where that atom is much the lighter.", "search": "The learned potential PET-MAD relaxed 32 starts, which were made by docking it at random sites. It then tried 16 changes to the lowest. Another learned potential relaxed 96 more starts. DFT relaxed 2 of the proposed structures.", "known_errors": ["Against 9 binding energies of H, O and small molecules on Ru, Rh and Ir, derived from measurements, the mean absolute error was 0.33 eV (29% of the mean size) in rev-vdW-DF2, 0.49 (43%) in r²SCAN+rVV10, 0.33 (29%) in optB88-vdW and 0.29 (25%) in RPBE. In rev-vdW-DF2, all of them were too strong. RPBE's error is mostly that of NH₃ and two alkanes, which it binds too weakly or not at all. In rev-vdW-DF2, 7 differences between them of over 0.2 eV (0.61 on average) were 25% off, and 100% had the right sign. So rev-vdW-DF2 missed our pass mark (0.2 eV and 25%, with differences under 50% off and 85% right in sign). Trends between faces are barely tested. No measured case had a halogen, a precursor or a large ligand, or was on Mo or a compound.", "A random 75 early fragments were searched again, about three times as hard and from another seed. In rev-vdW-DF2 that found a state over 0.1 eV lower (3% of a mean formation energy) in 6 of them, by at most 0.8 eV. The larger ones among them had had about 50 to 65 starts on PET-MAD, where later ones have 112."], "first_starts_that_became_something_else_on_PET-MAD": {"SiH* + 2 H*": 23, "SiH2* + H*": 7, "3 H* + Si*": 1}, "formation_energy_eV": {"reaction": "SiH4(g) → SiH3* + 0.5 H2(g)", "rev-vdW-DF2": -1.25, "r²SCAN+rVV10": -1.43, "optB88-vdW": -1.26, "RPBE": -0.75, "range": "0.68 eV, 58% of their mean size (0.18 eV without RPBE)", "signs": "agree"}, "in_rev-vdW-DF2": {"bonded": "Si to 1 Pt", "bonds_to_the_slab_Å": {"Si1–Pt(s)": [2.34]}, "own_bonds_Å": {"Si1–H2": 1.5, "Si1–H3": 1.5, "Si1–H4": 1.5}, "bader_charge_e": 0.56, "bader_charges_e": {"Si1": 2.48, "H2": -0.64, "H3": -0.64, "H4": -0.64}, "work_function_eV": {"clean": 5.95, "with_it": 5.83}, "d_band_centre_of_the_bonded_atoms_when_clean_eV": -2.18, "largest_move_of_a_slab_atom_Å": 0.14, "wavenumbers_cm-1": "42 44 65 312 501 502 844 902 904 2117 2126 2128", "structure_Å": "Si1 0.00 0.00 2.48; H2 1.20 0.75 2.98; H3 -1.24 0.67 2.99; H4 0.05 -1.40 3.01; Pt(s) -0.02 -0.03 0.14"}, "run_times": ["a search for a fragment's poses with the learned potential PET-MAD (80 atoms): 225 s on 16 vCPUs (Intel Xeon).", "relaxations with a learned potential, and not DFT (80 atoms): 16 s on one shared H100.", "rev-vdW-DF2 relaxation of a slab, 3 runs (76 to 80 atoms): 85 to 213 s each on 16 vCPUs (AMD EPYC, Intel Xeon).", "rev-vdW-DF2 single point on a slab, with a search for lower electronic states, 3 runs (76 to 80 atoms): 46 to 538 s each on 16 vCPUs (AMD EPYC, Intel Xeon).", "r²SCAN+rVV10 single point on a slab, with a search for lower electronic states, 2 runs (76 to 80 atoms): 191 to 208 s each on 16 vCPUs (AMD EPYC).", "optB88-vdW single point on a slab, with a search for lower electronic states, 2 runs (76 to 80 atoms): 71 to 209 s each on 16 vCPUs (AMD EPYC, Intel Xeon).", "RPBE single point on a slab, with a search for lower electronic states, 2 runs (76 to 80 atoms): 78 to 98 s each on 16 vCPUs (AMD EPYC, Intel Xeon).", "rev-vdW-DF2 force constants of an adsorbate by finite differences in the DFT code (80 atoms): 1,047 s on 16 vCPUs (Intel Xeon)."]}